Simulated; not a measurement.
{"formula": "SrCaSn", "space_group": "Pnma", "property": "point defect", "of": {"defect": "Ca on Sr's site"}, "method": {"name": "DD-RSH-CAM supercell at one k-point, with the atoms held where r²SCAN left them after a search in PBEsol, and corrected for its size", "program": "VASP 6.6.1, with our DFT code for the band gap and the permittivities, and pydefect 0.10.1 for the correction"}, "notes": ["Charges from +2 to −2 were calculated, in a supercell of 48 atoms whose images lie 12.8 Å apart. There, at one mean-value k-point, away from Γ, VASP relaxed 15 defect structures with PBEsol, and then, with r²SCAN, the best at each charge that the defect held. A relaxation stops, often at its first step in the second functional, once it is predicted to gain under 4 meV more in the first or 8 meV in the second, and that gain is counted. One that runs out of steps may have up to 50 meV left. The size correction (after Kumagai and Oba) uses a static permittivity of 22 to 23 by axis.", "An electron that might trap itself beside it wasn't sought. Only the nearest neighbours are listed, so longer bonds may be left out."], "values": {"host_band_gap_eV": 0.61, "stable_charges": [0], "transition_levels": []}, "structure": {"cell": {"a": 8.455, "b": 5.17, "c": 9.609}, "sites": [["Sr", "4c", 0.0211, 0.25, 0.1821], ["Ca", "4c", 0.1488, 0.25, 0.5714], ["Sn", "4c", 0.2652, 0.25, 0.8916]], "relaxed_in": "r²SCAN", "starting_structure": "a measured one from the Crystallography Open Database"}, "ground_state": {"method": "r²SCAN", "program": "our DFT code", "energy_above_hull_meV_per_atom": 0, "magnetic_order": "none"}, "notes_on_the_results": {"notes": ["VASP then ran DD-RSH-CAM on one of the defect's structures and on the perfect cell, with the atoms held. Those are the states that were stable in r²SCAN or might become so, and the hybrid hasn't tested any other charge. The valence-band top is the perfect cell's highest level, moved by r²SCAN's step from its k-point to the true top, and the gap of 0.6 eV is DD-RSH-CAM's by our DFT code. These values leave out spin–orbit coupling, which narrows the ground state's gap by 0.04 eV. DD-RSH-CAM's share of exact exchange falls from 100% at short range to 8% at long range, which is the inverse of the crystal's electronic permittivity, and is half way between at 0.4 Å.", "The defect is neutral at every Fermi level, with no level found in the gap. No positive state was found to be stable in the gap. No negative state was found to be stable in the gap.", "Counting from the valence-band top, the study from r²SCAN's energies, in HSE06's gap of 0.7 eV, has no level in the gap.", "At a charge of 0, it has 5 Sn at 3.36 to 3.76 Å and 6 Ca at 3.79 to 3.93 Å, where Sr had 5 Sn at 3.47 to 3.74 Å and 6 Ca at 3.79 to 3.98 Å.", "The remaining notes are on the crystal's structure and ground state.", "At its size, the gap in r²SCAN is typically 20 to 40% too narrow, by our tests, and can be under half the real one."], "on_the_method": {"known_error": "This sort of defect wasn't checked systematically, but donors' levels deeper than 0.1 eV were 0.4 eV from measured ones on average, and anion vacancies' 0.2 eV."}}, "run_times": {"this_property": ["Our DFT code, r²SCAN DFPT permittivity and Born charges with their ground state (12 atoms, 90 k-points, further k-points of its own for the field's response): 88 s on 16 vCPUs (AMD EPYC).", "Our DFT code, RPA@r²SCAN dielectric matrix at one q-point with its ground state (12 atoms, 2 k-points, 1,752 empty bands, 150 eV screening cutoff): 1.7 min on 16 vCPUs (Intel Xeon).", "Our DFT code, DD-RSH-CAM single point (12 atoms, 54 k-points): 92 s on 32 vCPUs (Intel Xeon).", "Our DFT code, DD-RSH-CAM's screened stand-in single point with band energies (12 atoms, 54 k-points, bands at 4 k-points): 1.9 min on 32 vCPUs (AMD EPYC).", "Our DFT code, r²SCAN single point, 2 runs (12 atoms): 11 s (24 k-points) and 19 s (90 k-points) on 4 vCPUs (AMD EPYC).", "Our DFT code, HSE06 single point with band energies (12 atoms, 54 k-points, bands at 4 k-points): 2.5 min on 32 vCPUs (AMD EPYC).", "Our DFT code, r²SCAN single point with band energies (12 atoms, 54 k-points, bands at 4 k-points): 13 s on 4 vCPUs (AMD EPYC).", "Our DFT code, r²SCAN DFPT Γ-point phonons, permittivity and Born charges with their ground state (12 atoms, 90 k-points, further k-points of its own for the field's response): 2.3 min on 16 vCPUs (AMD EPYC).", "pydefect, finite-size charge corrections, 12 runs: 2 to 3 s each on 4 vCPUs (AMD EPYC), summing to 29 s.", "Its runs, timed or not, include those on the perfect crystal, and the semilocal search for the defect's structures."]}}